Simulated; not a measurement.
{"formula": "MgTiO3", "space_group": "R-3", "property": "barrier to an ion's migration", "of": {"ion": "O", "charge": -2, "mechanism": "vacancy", "path": "the easiest"}, "method": {"name": "r²SCAN in a supercell, on paths from nudged elastic bands in the learned potential PET-MAD", "program": "The DFT code, with UPET 0.3.1 and ASE 3.30 for the paths", "known_error": "For doubly charged ions in crystals without moments we have compared only four barriers with measurements, which plain r²SCAN missed by 0.1 to 0.3 eV, three of them too low."}, "notes": ["The barrier is the least energy, above the lowest form of one isolated vacancy, at which the hops that were found join into an endless path. The energy to make the vacancy, its binding to other defects, and zero-point motion are left out.", "The supercell has 80 atoms and repeats every 10.1 Å, with the crystal's lattice held. The vacancy is made by removing O²⁻, against a uniform background charge, so no polaron goes with it.", "The potential's own values come from structures that the learned potential PET-MAD relaxed and DFT didn't. The potential was trained on r²SCAN, and has no notion of charge.", "The limiting hop is that of DFT's path, and needn't be the one that sets the potential's own barrier.", "Fixed settings of the search for hops, unless a run says otherwise: BFGS relaxes the defect's forms to 0.015 eV/Å or for 150 steps, whichever comes first. A band starts with 5 to 9 images between its ends, and has springs of 1 eV/Å² and the improved tangent. FIRE moves it to 0.3 eV/Å or for 25 steps, and then, with its top image climbing and looser limits for the others, to 0.04 eV/Å or for 80 steps. A band that passes a resting place is split there. A top image that hasn't settled is then moved on its own, by BFGS. A hop is given up if its ends relax to other places, if over 0.12 eV/Å is left on its top image, or if an atom jumps over 2.2 Å between images. In a larger cell BFGS relaxes each form and saddle to 0.01 eV/Å or for 110 steps, with a saddle kept from moving along its band. Any band still running 120 minutes into the search is stopped, and so is any relaxation at 180 minutes.", "Fixed settings of DFT's correction of a hop: it takes up to 10 quasi-Newton steps, which start from the potential's force constants and move no atom over 0.2 Å. They end once the next is predicted to change the energy by under 0.02 eV, or 0.06 after the last that is allowed, and that change is added. A saddle whose first forces reach 0.15 eV/Å (rms) is also tested by a step off it.", "The remaining notes are on the crystal's structure and ground state.", "In a wide-gap oxide of Ti, V, Nb, Ta, Mo or W, the gap in r²SCAN is typically 0 to 15% below the measured edge of absorption, by our tests."], "caution": "Some of these results are doubtful; see the notes after them.", "values": {"barrier_eV": 0.77, "path_crosses_the_crystal": "in the ab plane", "hops_calculated_in_DFT": [{"between": "two O sites", "length_Å": 2.62, "saddle_above_the_lowest_form_eV": 0.73}, {"between": "two O sites", "length_Å": 2.68, "direction": "in the ab plane", "saddle_above_the_lowest_form_eV": 0.77}], "neighbours_of_the_moving_ion": {"at_the_limiting_saddle": "1 Ti at 1.85 Å and 2 Mg at 1.98 to 2.04 Å", "nearest_other_atom_there": "O at 2.52 Å", "nearest_Ti_there_had_they_not_moved": "1.80 Å", "nearest_Ti_when_it_is_on_its_lattice_site": "2 at 1.86 to 2.10 Å"}, "by_the_learned_potential_alone": {"barrier_without_size_correction_eV": 0.98, "energies_along_the_limiting_hop_without_size_correction_eV": [0.0, 0.52, 0.93, 0.81, 0.61, 0.3, 0.02], "limiting_hop_bows_by_Å": 0.3}}, "structure": {"cell": {"a": 5.054, "c": 13.879}, "sites": [["Mg", "6c", 0, 0, 0.1454], ["Ti", "6c", 0, 0, 0.356], ["O", "18f", 0.0177, 0.3717, 0.92]], "relaxed_in": "r²SCAN", "starting_structure": "a measured one from the Crystallography Open Database"}, "ground_state": {"method": "r²SCAN", "program": "dft", "energy_above_hull_meV_per_atom": 0, "magnetic_order": "none"}, "notes_on_the_results": {"notes": ["The barrier isn't corrected for the strain between the defect and its periodic copies, which is often worth 0.1 eV. The potential's correction, from a cell of 320 atoms (14.9 Å), wasn't applied, since the potential is too far from r²SCAN here. By a sum over point charges, the charge's interaction with its copies makes the barrier too high by about 0.5 eV divided by the static permittivity, which wasn't calculated.", "On the potential's vacancy and saddle, r²SCAN found forces of 0.23 eV/Å (rms). Relaxing them in r²SCAN moved atoms by up to 0.04 Å. That took 2 steps for the vacancy and 2 steps for the saddle.", "Joining hops into one network in all three directions takes 1.35 eV, by a calculation that rests partly on structures which only the potential relaxed.", "In the supercell the potential has 0.93 eV for the saddle that limits its own easiest path, and on the same structures, with no atom moved, a second potential, PET-OMat, has 0.90 eV.", "The search follows a limited number of forms and hops, and can miss a lower path. Of 10 candidate hops, 7 were followed to a saddle."]}, "run_times": {"this_property": ["The learned potential PET-MAD, relaxations and nudged elastic bands for a vacancy's hops (79 atoms, at least 7 paths, minima and saddles relaxed again with 319 atoms): 4.3 min on 16 vCPUs (AMD EPYC).", "The learned potential PET-MAD, finite-difference Hessian to precondition DFT's steps, 3 runs (79 atoms): 75 to 77 s each on 4 vCPUs (AMD EPYC), summing to 3.8 min.", "r²SCAN single point, 10 runs (79 atoms, 1 k-point, charged cell): 19 to 50 s each on 4 vCPUs (AMD EPYC), summing to 3.9 min.", "Together these used 1.7 vCPU-hours."]}}